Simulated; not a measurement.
{"formula": "Mn5Rh6Al", "space_group": "Immm", "property": "orbital make-up of the electronic states", "method": {"name": "r²SCAN, with Löwdin's projections of the states", "program": "our DFT code", "known_error": "In our tests on 61 crystals, our DFT code and VASP agreed within 0.05 eV on a centre and 1 point on a share nine times in ten, but another choice of orbitals often changes a share by 10 to 60% of itself, and typically moves a centre by 0.1 eV, or by 0.3 for an early metal's d and 0.7 for a metal's p."}, "notes": ["Our DFT code projects the states on free atoms' orbitals, made orthogonal by Löwdin's method, and our own script averages over energy, so counts and shares are approximate.", "A shell's centre is the mean energy of the middle 80% of its filled states, over all its element's atoms, and its marks are the means around their 10% and 90% points. Its count includes its share of the bonds, so a formally empty shell has one too.", "Energies are from the Fermi level, and states are counted down to −12 eV, or −17 for Al 3p. A shell may have gaps between its marks, so its centre is a mean and needn't be a level. Weight in a distant band can pull a mark far out, and the centre too.", "Densities of states are of both spins, and are converged to about 5%, except beside narrow peaks and in dips. Those at the Fermi level are averaged over about 0.1 eV, so beside a steep edge they take in its tail.", "The rest of the states lies in shells that aren't named, such as most elements' outer s, or in no orbital, as between the atoms. Most metals' empty p shells aren't projected on, so their neighbours' counts and shares take in part of that weight.", "The remaining notes are on the crystal's structure and ground state.", "A non-collinear magnetic order, of which none was calculated, may be lower.", "r²SCAN can give a metal moments that are too large, or that the real one lacks, and can choose the wrong order.", "r²SCAN's large moments on Mn made several metals' volumes over 5% too large in our tests."], "caution": "The crystal's structure or ground state is in some doubt; see the notes after the results.", "values": {"filled_shells": {"Mn 3d": {"electrons_per_atom": 5.5, "centre_eV": -2.68, "lower_mark_eV": -4.6, "upper_mark_eV": -0.8}, "Rh 4d": {"electrons_per_atom": 8.5, "centre_eV": -2.6, "lower_mark_eV": -4.6, "upper_mark_eV": -0.8}, "Al 3p": {"electrons_per_atom": 2.3, "centre_eV": -3.71, "lower_mark_eV": -5.8, "upper_mark_eV": -0.9}}, "states_at_the_fermi_level_per_eV_per_atom": 0.47, "mean_states_per_eV_per_atom_in_ranges_from_the_fermi_level": {"−1.5 to 0 eV": 1.16, "−0.3 to 0 eV": 0.65, "0 to 0.3 eV": 0.46, "0 to 1.5 eV": 0.37}, "shares_at_the_fermi_level_percent": {"Rh 4d": 57, "Mn 3d": 25, "Al 3p": 4, "the rest": 14}, "states_at_the_fermi_level_per_eV_per_atom_of_its_element": {"Mn 3d": 0.28, "Rh 4d": 0.53, "Al 3p": 0.22}}, "structure": {"cell": {"a": 4.317, "b": 5.953, "c": 12.946}, "sites": [["Mn", "2a", 0, 0, 0], ["Mn", "4i", 0, 0, 0.331], ["Mn", "4j", 0.5, 0, 0.1661], ["Rh", "4h", 0, 0.242, 0.5], ["Rh", "8l", 0, 0.2536, 0.1644], ["Al", "2d", 0.5, 0, 0.5]], "relaxed_in": "r²SCAN", "starting_structure": "a calculated one from the Alexandria database"}, "ground_state": {"method": "r²SCAN", "program": "our DFT code", "energy_above_hull_meV_per_atom": 1, "magnetic_order": "antiferromagnetic"}, "notes_on_the_results": {"notes": ["Within 1.5 eV of the Fermi level the density of states, per eV and atom and averaged over about 0.1 eV, is highest (1.94) at the lower end of that range. Within 1.5 eV of the Fermi level it is lowest (0.24) at +0.70 eV.", "The remaining notes are on the crystal's structure and ground state.", "In its magnetic order, a distortion strains the crystal by up to 0.3%, which is averaged out in the structure that is given."]}, "run_times": {"this_property": ["Our DFT code, r²SCAN single point with density of states (24 atoms, 9×9×9 k-mesh, 16×16×16 k-mesh for the density of states, spin-polarised): 13 min on 16 vCPUs (Intel Xeon)."]}}